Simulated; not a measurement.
{"formula": "HfTi2NiIr2Al3", "space_group": "Amm2", "property": "Mössbauer parameters", "of": {"nucleus": "193Ir"}, "method": {"name": "r²SCAN", "program": "dft", "known_error": "These runs use's own PAW data, which differ from the ground state's."}, "notes": ["Spin–orbit coupling is left out, which can move the gradients at and beside Hf and Ir. In our tests it moved some heavy elements' by next to nothing, and Bi's in Bi₂Se₃ by over half."], "values": {"sites": {"Ir": {"isomer_shift_mm_per_s": 1.48, "quadrupole_splitting_mm_per_s": 5.26, "Vzz_1e21_V_per_m2": 34.0, "asymmetry": 0.16, "Vzz_axis": "along a"}}}, "structure": {"cell": {"a": 3.092, "b": 12.489, "c": 7.13}, "sites": [["Hf", "2a", 0, 0, 0], ["Ti", "4d", 0, 0.1958, 0.4095], ["Ni", "2a", 0, 0, 0.6094], ["Ir", "4e", 0.5, 0.1702, 0.1095], ["Al", "2b", 0.5, 0, 0.3525], ["Al", "4e", 0.5, 0.133, 0.733]], "relaxed_in": "r²SCAN", "starting_structure": "a calculated one from the Open Quantum Materials Database"}, "ground_state": {"method": "r²SCAN", "program": "dft", "energy_above_hull_meV_per_atom": 31, "magnetic_order": "none"}, "notes_on_the_results": {"notes": ["The parameters are for atoms at rest. Velocities are for the γ ray of 73 keV. The splitting has the sign of eQVzz, for the ground level's tabulated quadrupole moment Q of +751 mb (Stone, IAEA, INDC(NDS)-0833, 2021).", "By Löwdin's projections in the DFT code, Ir's d orbitals hold 7.98 electrons, and dxy + dx²−y² − (dxz + dyz)/2 − dz² is +0.11, with z along the axis of Vzz. These counts move charge from anions to cations, so they compare only between sites with like neighbours, and to about 0.03 electron. A positive imbalance makes Vzz more positive, but uneven p orbitals, which aren't counted, often outweigh it.", "The isomer shift is against Ir metal, from the density at the nucleus by a straight line that is fitted to the measured shifts of 7 sites. So few sites make the known error itself unsure, and five of them are complex ions, which we calculated in salts of our own choice."]}, "run_times": {"this_property": ["r²SCAN single point with electric field gradients (9 atoms, 2,880 k-points): 4.3 min on 4 vCPUs (Intel Xeon).", "r²SCAN single point with electric field gradients on a coarser k-mesh as a check (9 atoms, 1,440 k-points): 50 s on 4 vCPUs (Intel Xeon).", "r²SCAN single point (9 atoms, 660 k-points): 55 s on 4 vCPUs (AMD EPYC).", "Together these used 24 vCPU-minutes."]}}